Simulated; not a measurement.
{"formula": "CrF2", "space_group": "P2_1/c", "property": "relaxed structure and ground state", "method": {"name": "PBE+U (U = 2.8 eV on Cr)", "program": "dft", "in_general": "The crystal is relaxed with density functional theory in a plane-wave PAW code, using PBE+U, with spin. That is PBE, a GGA functional, with Dudarev's U of 2.4 eV on V, 2.8 eV on Cr, 3.9 eV on Mn, 3.5 eV on Fe, 3.32 eV on Co, 6.2 eV on Ni, 4.38 eV on Mo and 6.2 eV on W. DFT starts from a learned potential's guess (PET-MAD or PET-OMat) where that lies near the starting structure, and from the starting structure too where the guess goes far. A few collinear magnetic orders are tried wherever a moment survives, and the relaxation keeps the starting symmetry unless such an order, or an order of the orbitals, lowers it. All this is at 0 K, for perfectly ordered crystals, without zero-point energy, spin–orbit coupling or long-range dispersion forces. Each U acts on the metal's d orbitals, made orthogonal to its neighbours' orbitals. The values are those that Wang et al. use (2021, Sci. Rep. 11, 15496), but we refitted V's, Cr's and Fe's to measured enthalpies, since theirs act on other orbitals and are too strong on these. With a U the d electrons can settle in several states. So where a magnetic ion's electrons have a choice of orbitals, or a magnet has little or no gap, the DFT code searches for the lowest state within the cell. Where its orbitals have less symmetry than the crystal, the atoms are free to follow.", "caveats": ["The reference energies of O₂, F₂, Cl₂ and each metal with a U, and most values of U, were fitted to measured formation enthalpies, which may have included this crystal's."]}, "caution": "Some of these results are doubtful; see the notes after them.", "values": {"volume_Å3_per_atom": 13.9, "density_g_per_cm3": 3.58, "formation_energy_eV_per_atom": -2.853, "band_gap_eV": 2.89, "least_direct_gap_eV": 2.98, "magnetic_order": "antiferromagnetic", "net_spin_moment_μB_per_formula_unit": 0.0, "largest_atomic_spin_moment_μB": 3.11}, "structure": {"cell": {"a": 3.652, "b": 4.758, "c": 5.605, "beta": 121.13}, "sites": [["Cr", "2a", 0, 0, 0], ["F", "4e", 0.2416, 0.2016, 0.7956]], "relaxed_in": "PBE+U (U = 2.8 eV on Cr)", "starting_structure": "a measured one from the Crystallography Open Database", "before_relaxation": {"space_group": "P2_1/c", "cell": {"a": 3.505, "b": 4.718, "c": 5.561, "beta": 122.27}, "sites": [["Cr", "2a", 0, 0, 0], ["F", "4e", 0.253, 0.203, 0.797]]}}, "measured": ["Measured at an unlisted temperature: a = 3.505 Å, b = 4.718 Å, c = 5.561 Å and β = 122.27° (Wyckoff, Crystal Structures, volume 1, 1963; COD 9009095). The relaxed volume is 7.2% larger. In the measured cell, the relaxed fractional coordinates put every atom within 0.04 Å of its measured place."], "notes_on_the_results": {"notes": ["Relaxed CrF₂: space group P2_1/c, 6 atoms in the primitive cell, 13.90 Å³ per atom, 3.58 g/cm³", "Neighbours: Cr has 6 F (4 at 2.01 and 2 at 2.57 Å) [CrF₆ octahedron, uneven bonds, angles 75 to 105°]. F has 3 Cr (2 at 2.01 and 1 at 2.57 Å, the nearest two 132° apart). The shortest Cr–Cr distance is 3.65 Å.", "The strongest bonds, judged by their lengths, form layers, and the shortest contact between those is Cr–F at 2.57 Å. The longer bonds between the layers would make it count as three-dimensional if all were about 0.1 Å shorter, so calling it layered says little about how firmly the layers hold.", "Formation energy: −2.853 eV per atom, from Cr's fitted energy and F₂'s fitted energy.", "Magnetism: antiferromagnetic, with no net moment. Spins are parallel out to 3.65 Å, and opposed in all of the Cr–Cr pairs at 3.68 Å and in all at 4.03 Å. The spins form alternating (001) layers, 2.4 Å apart. The moments within atomic spheres, whose radii are about 0.4 of each atom's shortest bond and so grow with it, are Cr ±3.11 μB.", "This is the lowest state found from 11 collinear starts. On the structure relaxed from parallel spins, rougher runs with fewer k-points give the states these energies in meV per Cr, by the share of Cr–Cr pairs that are opposed: this order (none at 3.64 Å, all at 3.68 Å and none at 4.77 Å), −0.3; none at 3.64 Å, half at 3.68 Å and all at 4.77 Å, −0.1; none at 3.64 Å, half at 3.68 Å and none at 4.77 Å, 0.0; parallel, 0; all at 3.64 Å, all at 3.68 Å and none at 4.77 Å, +1.9. With each relaxed and with the full k-points, this state lies 0.6 meV per Cr below parallel spins. The list leaves out further states, from +1.1 up.", "Occupations of the d shells' natural orbitals, out of 1 for each spin, with U = 2.8 eV on Cr: Cr, majority 0.99 × 2, 0.98, 0.96, 0.17 and minority 0.13, 0.05 × 2, 0.03 × 2.", "These electrons may settle in several states, and this is the lowest that a search found in this cell.", "Band gap (PBE+U): 2.89 eV, indirect, from the zone-boundary point k = (0, 0, 0.5) to a point near k = (0.09, 0.43, −0.5). The least direct gap is 2.98 eV, at a point near k = (0.08, 0.38, −0.45). Here k is in the reciprocal axes of the conventional cell."]}, "run_times": {"this_calculation": ["PBE+U single point, 18 runs (spin-polarised): from 4 s (6 atoms, 72 k-points, light settings) to 10 s (24 atoms, 18 k-points, light settings) on 4 vCPUs, summing to 1.8 min.", "PBE+U search for the lowest filling of the orbitals, 2 runs (6 atoms, 36 k-points, spin-polarised, light settings): 2 to 3 s each on 4 vCPUs.", "PBE+U relaxation (6 atoms, 112 k-points, spin-polarised, 8 steps): 14 s on 4 vCPUs (Intel Xeon).", "PBE+U relaxation, 2 runs (6 atoms, 490 k-points, spin-polarised): 7 s (2 steps) and 9 s (6 steps) on 16 vCPUs (AMD EPYC).", "PBE+U single point with band energies, 2 runs (6 atoms, 490 k-points, spin-polarised): 7 s (bands at 366 k-points) and 7 s (bands at 78 k-points) on 16 vCPUs (AMD EPYC).", "PBE+U single point with band energies (6 atoms, 490 k-points, bands at 34 k-points, spin-polarised): 13 s on 4 vCPUs (AMD EPYC).", "Together these used 17 vCPU-minutes."]}}